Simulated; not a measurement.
{"property": "binding energies and charge levels of a defect pair", "host": "litharge-type SnO", "formula": "SnO", "space_group": "P4/nmm", "defect": "Ga on a site of Sn next to Ga on a site of Sn", "symbol": "Ga_Sn–Ga_Sn", "method": "The defects' values and the gaps are calculated by DFT, and not measured. The main ones are the hybrid HSE06's, with r²SCAN's beside them where those were obtained. The program is the DFT code, a plane-wave PAW code, at 420 eV, with one mean-value k-point in each supercell. In every functional the cell is held at r²SCAN's lattice, and the host's sites and the distances between them are r²SCAN's. At each charge r²SCAN relaxed many starts in the small cell (sites, bonds made or broken, spins and random moves), and the best of those in the main cell. HSE06 then relaxed the best few at the charges that might be stable, with further starts where a carrier might settle on one atom. Charged cells have Kumagai and Oba's correction (Phys. Rev. B 89, 195205), by our own code, with the static permittivity. Band edges are the perfect crystal's in the same functional, a hybrid's from a coarse mesh plus r²SCAN's change to a fine one, and they aren't shifted to the measured gap. As a check of the size, r²SCAN's lowest structures were relaxed again in the large cell. There is no spin–orbit coupling, dispersion term or vibrational energy. Each run's spin is collinear and fixed. Open shells with no net spin were tried only on dangling bonds in a covalent crystal, or where some moments had turned over by themselves. Holes on separate anions were mostly tried only with parallel spins, so their net spin is undecided.", "known_error": "Against 60 measured levels of pairs, most of them in Si and none a deep one in an oxide, this method's HSE06 missed by 0.09 eV on average and by at most 0.42, so close levels or spins may be in the wrong order, and 14 of the 60 came out metastable or at or beyond a band's edge. Against 18 measured binding energies HSE06 missed by 0.21 eV on average and by at most 0.74, nearly always binding too strongly. Other functionals' values weren't checked against measurements. Levels in wide-gap oxides and nitrides are probably less sure, since they move with the share of exact exchange. The large cell moved about 95% of r²SCAN's levels and bindings by 0.09 eV or less, though it tends to move a layered host's further. Searching 61 defects again, with three times the random moves, found a lower state in HSE06 for 5 of them, by 0.2 to 0.5 eV, and at 7 of 183 stable charges.", "definitions": "The two parts are nearest neighbours of their kinds of site, and an interstitial lies beside its partner or on an atom beside it. A binding energy is the separate parts' energy less the pair's, so it's positive where they attract. At a fixed charge the parts share it in the cheapest way that their counted states allow, which may leave a hole (h⁺) or an electron (e⁻) to the crystal. At a given Fermi level each has its own stable charge, and electrons come and go at that level. A neutral defect is the lowest of its neutral state and its charged ones with their carriers given to the crystal, at the band's edge or self-trapped. Each charge has the lowest sites, shape and spin that were found for it, so a level may join states on unlike sites. Levels are thermodynamic. Stable charges, structures and unlabelled values are HSE06's. A level at or just beyond an edge is of a localised state, and may lie inside the real gap, above all where HSE06's is too narrow. Another functional's values are for the same charges, from its own valence band, and may lie outside its own gap. They're left out where no such state was obtained in it, or its lowest isn't counted. A state isn't counted if a carrier has over 30% of its weight spread on the far half of the atoms, so shallow, hydrogen-like levels are missing, and such a donor or acceptor shows as charged across the gap. Nor is one in which the host breaks down at an extreme charge, by joining its anions with more holes than the parts bring or by further atoms leaving their sites, though most that have a milder charge's shape do count, as do most pairs with v_O at +2. Such states weren't searched in full. A state's energy is its cell's less the perfect cell's, with its electrons exchanged at the valence band's top and no reservoir for its atoms. Its nearest atoms are in Å from its middle. An atom's moment is the spin in its share of the cell, which can be a neighbour's dangling bond's. A small v is a vacancy.", "notes_with_values_in_HSE06_unless_they_name_another_method": [], "band_gap_eV": {"HSE06": 0.61, "r2SCAN": 0.37}, "binding_energies": {"at_fixed_charge": [{"reaction": "Ga_Sn(+1) + Ga_Sn(+1) → Ga_Sn–Ga_Sn(+2)", "binding_eV": {"HSE06": 0.77}}, {"reaction": "Ga_Sn(0) + Ga_Sn(0) → Ga_Sn–Ga_Sn(0)", "binding_eV": {"HSE06": 0.58}}, {"reaction": "Ga_Sn(-1) + Ga_Sn(-1) → Ga_Sn–Ga_Sn(-2)", "binding_eV": {"HSE06": -0.18, "r2SCAN": -0.19, "r2SCAN_in_the_large_cell": -0.18}}], "by_fermi_level_in_HSE06": [{"fermi_level": "the valence band's top", "reaction": "Ga_Sn(+1) + Ga_Sn(+1) → Ga_Sn–Ga_Sn(+2)", "binding_eV": {"HSE06": 0.77}}, {"fermi_level": "mid-gap", "reaction": "Ga_Sn(-1) + Ga_Sn(-1) → Ga_Sn–Ga_Sn(0) + 2 e⁻", "binding_eV": {"HSE06": 0.41}}, {"fermi_level": "the conduction band's bottom", "reaction": "Ga_Sn(-1) + Ga_Sn(-1) → Ga_Sn–Ga_Sn(-2)", "binding_eV": {"HSE06": -0.18}}], "between_neutral_defects_in_HSE06": {"binding_eV": {"HSE06": 0.58}, "with_their_carriers_in_the_crystal": []}}, "stable_charges_in_HSE06": [2, 0, -2], "charge_transition_levels": [{"transition": "(+2/0)", "above_valence_band_eV": {"HSE06": 0.26, "r2SCAN": 0.03, "r2SCAN_in_the_large_cell": 0.06}, "below_conduction_band_in_HSE06_eV": 0.35}, {"transition": "(0/-2)", "above_valence_band_eV": {"HSE06": 0.6, "r2SCAN": 0.36, "r2SCAN_in_the_large_cell": 0.35}, "below_conduction_band_in_HSE06_eV": 0.01}], "levels_of_metastable_charges_between": [{"transition": "(+2/+1)", "above_valence_band_eV": {"HSE06": 0.58, "r2SCAN": 0.31}, "below_conduction_band_in_HSE06_eV": 0.03}, {"transition": "(-1/-2)", "above_valence_band_eV": {"HSE06": 0.42, "r2SCAN": 0.3}, "below_conduction_band_in_HSE06_eV": 0.19}], "parts_alone": {"Ga_Sn": {"stable_charges_in_HSE06": [1, 0, -1], "charge_transition_levels": [{"transition": "(+1/0)", "above_valence_band_eV": {"HSE06": 0.16}, "below_conduction_band_in_HSE06_eV": 0.45}, {"transition": "(0/-1)", "above_valence_band_eV": {"HSE06": 0.23}, "below_conduction_band_in_HSE06_eV": 0.39}]}}, "states": [{"method": "HSE06", "charge": 2, "stable_for_fermi_levels_eV": [0.0, 0.26], "net_spin_μB": 0, "structure": "One O lies between the sites, with 1 Ga at 1.82 Å and 1 Sn at 2.08 Å. One O lies between the sites, with 2 Ga at 1.82 Å, 7 O at 2.85 to 3.42 Å and 3 Sn at 3.12 to 3.47 Å. One Ga lies 0.59 Å from a 4-fold site of Sn, with 4 O at 1.82 to 1.92 Å. One Ga lies 0.46 Å from a 4-fold site of Sn, with 5 O at 1.82 to 2.00 Å. A 4-fold site of O is empty, 1.88 Å from the O, 4.20 Å from the O and 2.64 Å from the Ga. A 4-fold site of O is empty, 1.31 Å from the O, 4.16 Å from the O and 2.51 Å from the Ga. The two empty sites are 2.69 Å apart.", "energy_eV": {"HSE06": 4489.596}, "of_which_Kumagai_Oba_correction_eV": 0.004, "nearest_atoms": ["O -1.13 -0.79 0.58", "O 1.19 1.15 -1.01", "Ga 0.28 0.33 0.34", "Ga 1.64 1.53 -2.73", "Sn -1.74 -1.96 2.20", "O 1.75 -0.23 1.42", "O -0.12 1.86 1.44", "O -0.10 1.65 -3.67", "O 3.55 1.57 -3.31", "O 1.72 -0.25 -3.62", "O 1.74 3.46 -3.26", "Sn 1.89 -2.06 2.61", "Sn -3.84 -0.16 0.06", "O -3.56 1.53 1.34", "O 1.59 -3.77 1.34", "Sn -1.94 1.98 2.62", "O -3.67 -1.92 1.34", "O -1.74 -3.91 1.27", "Sn -0.01 -4.25 0.03"], "next_state_found": {"method": "HSE06", "higher_by_eV": {"HSE06": 0.13}, "net_spin_μB": 0, "structure": "One O lies between the sites, with 1 Ga at 1.81 Å and 1 Sn at 2.07 Å. One O lies between the sites, with 2 Ga at 1.82 Å, 8 O at 2.85 to 3.48 Å and 2 Sn at 3.08 to 3.15 Å. One Ga lies 0.45 Å from a 4-fold site of Sn, with 5 O at 1.82 to 2.01 Å. One Ga lies 0.64 Å from a 4-fold site of Sn, with 4 O at 1.81 to 1.92 Å. A 4-fold site of O is empty, 1.39 Å from the O, 4.24 Å from the O and 5.77 Å from the Ga. A 4-fold site of O is empty, 1.84 Å from the O, 4.25 Å from the O and 5.78 Å from the Ga. The two empty sites are 2.69 Å apart."}}, {"method": "HSE06", "charge": 1, "stable_for_fermi_levels_eV": null, "net_spin_μB": 1, "structure": "One O lies between the sites, with 2 Ga at 1.81 to 1.82 Å, 7 O at 2.85 to 3.43 Å and 3 Sn at 3.15 to 3.37 Å. One Ga lies 0.58 Å from a 4-fold site of Sn, with 4 O at 1.81 to 1.91 Å. One Ga lies 0.52 Å from a 4-fold site of Sn, with 5 O at 1.82 to 2.00 Å. A 4-fold site of O is empty, 4.17 Å from the O, 2.67 Å from the Ga and 5.73 Å from the Ga. Of the host's other atoms, these have drawn apart: O–Sn from 2.22 to 3.17 Å. Its largest moments, in μB, are 0.24 on Sn, 0.18 on Sn and 0.14 on Sn.", "energy_eV": {"HSE06": 4490.175}, "of_which_Kumagai_Oba_correction_eV": -0.077}, {"method": "HSE06", "charge": 0, "stable_for_fermi_levels_eV": [0.26, 0.6], "net_spin_μB": 0, "structure": "One O lies between the sites, with 2 Ga at 1.84 to 2.12 Å, 1 Sn at 2.18 Å and 1 O at 2.73 Å. One Ga lies 0.44 Å from a 4-fold site of Sn, with 5 O at 1.84 to 2.01 Å. One Ga lies 0.69 Å from a 4-fold site of Sn, with 3 O at 2.12 to 2.14 Å. A 4-fold site of O is empty, 4.60 Å from the O, 5.93 Å from the Ga and 2.81 Å from the Ga. Of the host's other atoms, these have drawn apart: Sn–O from 2.22 to 2.98 Å and Sn–O from 2.22 to 2.90 Å.", "energy_eV": {"HSE06": 4490.115}, "of_which_Kumagai_Oba_correction_eV": 0, "nearest_atoms": ["O 0.92 -1.04 -0.35", "Ga 0.88 -1.35 -2.16", "Ga -0.71 0.05 0.47", "O -0.96 -1.39 -2.86", "O 2.71 -1.38 -2.90", "O 0.88 -3.25 -2.76", "O 0.88 0.49 -2.96", "O -0.98 -1.49 1.93", "O 0.84 0.57 1.85", "Sn 2.48 0.21 0.51", "O 0.49 3.97 2.01", "O -2.83 3.92 1.99", "Sn -1.16 4.29 0.74", "Sn 0.98 2.26 3.18", "Sn -3.21 2.23 3.28", "O -3.19 0.44 2.18", "O 2.78 -1.39 1.88"], "next_state_found": {"method": "HSE06", "higher_by_eV": {"HSE06": 0.27}, "net_spin_μB": 0, "structure": "One O lies between the sites, with 1 Ga at 1.79 Å and 1 Sn at 2.11 Å. One Ga lies 0.33 Å from a 4-fold site of Sn, with 3 O at 2.03 to 2.57 Å. One Ga lies on a 4-fold site of Sn, with 4 O at 1.79 to 1.90 Å. A 4-fold site of O is empty, 3.08 Å from the O, 2.54 Å from the Ga and 2.19 Å from the Ga. Of the host's other atoms, these have drawn apart: Sn–O from 2.22 to 2.98 Å and Sn–O from 2.22 to 3.03 Å."}}, {"method": "HSE06", "charge": -1, "stable_for_fermi_levels_eV": null, "net_spin_μB": 1, "structure": "One Ga lies 0.35 Å from a 4-fold site of Sn, with 4 O at 2.00 to 2.06 Å. One Ga lies on a 4-fold site of Sn, with 4 O at 2.22 to 2.29 Å. Those two atoms are 3.27 Å apart. Its largest moments, in μB, are 0.49 on Ga.", "energy_eV": {"HSE06": 4490.898}, "of_which_Kumagai_Oba_correction_eV": 0.216}, {"method": "HSE06", "charge": -2, "stable_for_fermi_levels_eV": [0.6, 0.61], "net_spin_μB": 0, "structure": "One Ga lies on a 4-fold site of Sn, with 4 O at 2.21 to 2.41 Å. One Ga lies on a 4-fold site of Sn, with 4 O at 2.21 to 2.41 Å. Those two atoms are 3.54 Å apart.", "energy_eV": {"HSE06": 4491.321}, "of_which_Kumagai_Oba_correction_eV": 0.6, "nearest_atoms": ["Ga 0.89 -0.90 1.23", "Ga -0.89 0.90 -1.23", "O -0.96 -0.95 -2.43", "O 0.96 0.95 2.43", "O 0.98 0.95 -2.42", "O -0.98 -0.95 2.42", "O 0.96 -2.90 2.50", "O -0.96 2.90 -2.50", "O 2.94 -0.96 2.50", "O -2.94 0.97 -2.50"], "next_state_found": {"method": "HSE06", "higher_by_eV": {"HSE06": 0.02}, "net_spin_μB": 0, "structure": "One Ga lies on a 4-fold site of Sn, with 4 O at 2.11 to 2.56 Å. One Ga lies on a 4-fold site of Sn, with 4 O at 2.10 to 2.57 Å. Those two atoms are 3.30 Å apart."}}], "search": {"charges_tried": [-4, -3, -2, -1, 0, 1, 2], "r2SCAN_relaxations_in_the_small_cell": 391, "r2SCAN_relaxations_in_the_main_cell": 46, "HSE06_relaxations": 22}, "host_crystal": {"lattice": "relaxed in r²SCAN", "primitive_cell_Å": ["3.8076 0.0000 0.0000", "0.0000 3.8076 0.0000", "0.0000 0.0000 4.9395"], "atoms_Å": ["Sn 0.9519 0.9519 1.1471", "Sn 2.8557 2.8557 3.7924", "O 2.8557 0.9519 0.0000", "O 0.9519 2.8557 0.0000"], "static_permittivity_in_r2SCAN_xx_yy_zz": [20.8, 20.8, 11.6], "supercells": {"small": {"atoms": 72, "nearest_image_Å": 11.3}, "main": {"atoms": 120, "nearest_image_Å": 13, "matrix": [[-1, -2, 2], [2, 1, 2], [-2, 3, 0]], "k_point": [0.23, -0.23, -0.25]}, "large": {"atoms": 240, "nearest_image_Å": 17}}}, "run_times": ["search of many r²SCAN relaxations, four at a time, in the small cell, 9 runs (72 atoms): 822 to 2,098 s each on 16 vCPUs (AMD EPYC).", "r²SCAN relaxation, in the main cell, 47 runs: 53 to 343 s each on 8 vCPUs (AMD EPYC, Intel Xeon).", "HSE06 band edges, in the primitive cell (4 atoms): 7 s on 32 vCPUs (AMD EPYC).", "r²SCAN band edges, in the primitive cell, 2 runs (4 atoms): 6 to 8 s each on 32 vCPUs (AMD EPYC).", "HSE06 relaxation, in the main cell, 23 runs: 6 to 19 s each on one H100.", "r²SCAN relaxation, in the large cell, 4 runs: 5 to 7 s each on one H100."]}